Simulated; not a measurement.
{"formula": "Hg2PuF4", "space_group": "C2/m", "property": "magnetic ground state among collinear orders", "method": {"name": "r²SCAN", "program": "dft", "known_error": "On compounds of Ce, Yb and the actinides in our tests, it told rightly whether a magnet has a net moment or is an antiferromagnet in 29 of 41, and gave moments to 30 of 43 that have no magnetic order."}, "notes": ["The moments are spins alone, and a site's is that within a sphere whose radius is about 0.4 of its atom's shortest bond.", "The values with spin–orbit coupling rest on a further run, with no atom moved and the spins started along c. All the others leave it out. A small change in an actinide's spin doesn't show that the coupling matters little.", "A partly filled 5f shell has several states in r²SCAN, and a calculation can end in one that is up to 0.1 eV per atom above the lowest, with another gap and another ranking of the magnetic orders. In our tests, r²SCAN's volumes for metals with moments on plutonium ran from 6% too small to 10% too large. An order of the 5f electrons can distort a crystal far more here than it really does: in our tests it strained a cubic one by 3.5%.", "The moments on plutonium are the spins alone, without the orbital moment, which opposes the spin and is usually as large or larger. The real moments on plutonium, and their order, may be quite different, and in many such metals they vanish.", "DFT can miss strong correlation in the 5f bands of plutonium, so the real states at the Fermi level may be quite different.", "Without a U, r²SCAN can turn an insulating oxide or halide with moments into a metal.", "r²SCAN can give a metal moments that are too large, or that the real one lacks, and can choose the wrong order."], "caution": "Some of these results are doubtful; see the notes after them.", "structure": {"cell": {"a": 18.391, "b": 4.503, "c": 4.476, "beta": 102.83}, "sites": [["Hg", "4i", 0.25, 0, 0.7499], ["Pu", "2a", 0, 0, 0], ["F", "2b", 0, 0.5, 0], ["F", "2c", 0, 0, 0.5], ["F", "4i", 0.1169, 0, 0.1426]], "relaxed_in": "r²SCAN", "starting_structure": "a calculated one from the Alexandria database"}, "values": {"magnetic_order": "antiferromagnetic", "kind_of_order_is_decided_in_this_method": false, "net_moment_μB_per_formula_unit": 0.0, "site_moments_μB": {"Pu": [3.73, -3.73]}, "with_spin_orbit": {"sizes_of_spin_moments_μB": {"Pu": 3.56}}, "without_it_on_the_same_k_points": {"sizes_of_spin_moments_μB": {"Pu": 3.72}}, "list_of_orders": [{"order": "spins opposed in all of the Pu–Pu pairs at 4.48 Å, none at 4.50 Å and all at 9.47 Å", "energy_meV_per_magnetic_atom": -1.3}, {"order": "the ground state's order (spins opposed in all of the Pu–Pu pairs at 4.48 Å, none at 4.50 Å and none at 9.47 Å)", "energy_meV_per_magnetic_atom": -1.3}, {"order": "parallel spins", "energy_meV_per_magnetic_atom": 0}, {"order": "spins opposed in none of the Pu–Pu pairs at 4.48 Å, none at 4.50 Å and all at 9.47 Å", "energy_meV_per_magnetic_atom": 0.1}, {"order": "spins opposed in all of the Pu–Pu pairs at 4.48 Å, all at 4.50 Å and half at 9.47 Å", "energy_meV_per_magnetic_atom": 32}]}, "ground_state": {"method": "r²SCAN", "program": "dft", "energy_above_hull_meV_per_atom": 125}, "notes_on_the_results": {"notes": ["By their coarse meshes of k-points, the list's energies can be several meV off.", "The crystal's relaxation began in space group I4/mmm with 7 atoms in the primitive cell, and didn't keep that symmetry.", "The magnetic order is undecided, since the lowest states are too close to rank with confidence. One of them has a net moment of 4.4 μB per formula unit, and the values are for another. Spins are opposed in all of the Pu–Pu pairs at 4.48 Å and in none at 4.50 Å. The spins form alternating (001) layers, 4.4 Å apart. In the usual tetragonal axes of the undistorted crystal, they are (103) layers. The pairs that F bridges at over 140° are Pu–F–Pu at 4.48 Å (180°), all opposed; and Pu–F–Pu at 4.50 Å (180°), all parallel.", "This is the lowest state found from 18 collinear starts. The list's distances and energies, per Pu, are from rougher runs with fewer k-points, on one structure close to the final one. With the two compared states relaxed and with the full k-points, this state lies 1.4 meV per Pu below parallel spins. The list leaves out further states, from +25 up.", "The states in the list of orders may have different fillings of the f orbitals, and much of their differences in energy may not be a coupling of the spins.", "Parallel spins gain 263 meV per Pu on leaving the crystal's symmetry, under which the electrons share a degenerate level's orbitals equally. That comes from filling some of those orbitals rather than others, together with the distortion, and mostly from the filling if the atoms hardly move. The comparison of the orders allows for it.", "Spin–orbit coupling, which the search of orders leaves out, splits an f shell's levels by itself, so the real crystal may gain nothing by distorting."]}}